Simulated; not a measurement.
{"formula": "Fe4Ga", "space_group": "I4/m", "property": "magnetic ground state among collinear orders", "method": {"name": "r²SCAN", "program": "dft", "known_error": "On metals of V to Ni other than oxides and halides in our tests, it told rightly whether a magnet has a net moment or is an antiferromagnet in 82 of 96, made strong magnets' net moments 14% too large on average, and gave moments to 13 of 22 that have no magnetic order. Its competing phases and elements may have used one too. Put on one zero, their energies agreed within 0.13 meV per atom in nine of ten, but about one magnetic run in fifty ended in another state."}, "notes": ["The moments are spins alone, and a site's is that within a sphere whose radius is about 0.4 of its atom's shortest bond.", "Moments that are too large can reverse the polarisation's sign, as they do in iron.", "r²SCAN puts the magnetic metals Cr, Fe and Co too low in energy beside many of their compounds, so one that has been made can seem unstable, most of all where that element is among its competing phases.", "In our tests r²SCAN made most magnetic metals' net moments too large, a few by over half. A weak moment can be several times too large, and even a large one may not be real."], "caution": "Some of these results are doubtful; see the notes after them.", "values": {"magnetic_order": "ferromagnetic", "kind_of_order_is_decided_in_this_method": true, "net_moment_μB_per_formula_unit": 10.4, "magnetisation_T": 1.99, "site_moments_μB": {"Fe": 2.74, "Ga": -0.1}, "spin_polarisation_at_fermi_level_percent": -48, "list_of_orders": [{"order": "parallel spins", "energy_meV_per_magnetic_atom": 0}, {"order": "spins opposed in none of the Fe–Fe pairs at 2.48 Å, none at 2.51 Å and half at 2.64 Å", "energy_meV_per_magnetic_atom": 114}, {"order": "spins opposed in none of the Fe–Fe pairs at 2.48 Å, all at 2.51 Å and half at 2.64 Å", "energy_meV_per_magnetic_atom": 176}, {"order": "spins opposed in half of the Fe–Fe pairs at 2.48 Å, all at 2.51 Å and 1/3 at 2.64 Å", "energy_meV_per_magnetic_atom": 196}, {"order": "spins opposed in all of the Fe–Fe pairs at 2.48 Å, none at 2.51 Å and 1/3 at 2.64 Å", "energy_meV_per_magnetic_atom": 270}]}, "structure": {"cell": {"a": 5.58, "c": 3.917}, "sites": [["Fe", "8h", 0.2018, 0.4008, 0], ["Ga", "2a", 0, 0, 0]], "relaxed_in": "r²SCAN", "starting_structure": "a calculated one from the Alexandria database"}, "ground_state": {"method": "r²SCAN", "program": "dft", "energy_above_hull_meV_per_atom": 69}, "notes_on_the_results": {"notes": ["By their coarse meshes of k-points, the list's energies can be several meV off.", "The polarisation is averaged over about 0.1 eV, and is negative since it favours the minority spin.", "In a separate calculation of its elastic constants at 0 K, a strain lowered the structure's energy, so it came out mechanically unstable. These values are for it undistorted.", "Learned potentials relaxed some other structures of this formula and put them higher, and DFT didn't calculate them, so one may still be lower.", "This is the lowest state found from 11 collinear starts. The list's distances and energies, per Fe, are from rougher runs with fewer k-points, on the structure relaxed from parallel spins. One opposed order ends in a cell of another shape, which differs from this one by a strain of up to 20%, and lies 63 meV per Fe above this state. That isn't a coupling of the spins. An order that turns over less often, as with two layers up and two down, lies closer to parallel spins, at +114 meV per Fe in the rougher runs, but isn't counted as the best other state. The list leaves out further states, from +266 up."]}}